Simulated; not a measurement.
{"formula": "C6H6IN", "space_group": "P3_2", "property": "relaxed structure and formation energy", "method": {"name": "r²SCAN+rVV10", "program": "dft", "known_error": "On molecular and organic crystals with hydrogen in our tests, none with a Hubbard U, it put 14 formation energies 0.1 eV per atom below their measured enthalpies, and made volumes 5% too small, on average. Its competing phases and elements may have used any of our builds. Put on one zero, their energies agreed within 0.13 meV per atom in nine of ten, but about one magnetic run in fifty ended in another state."}, "notes": ["A learned potential took the relaxation's first steps, and DFT finished it. No distortion of lower symmetry was looked for, except any that an order of spins or orbitals brings, so the crystal may be unstable against one.", "The values with spin–orbit coupling rest on a further run, with no atom moved. All the others leave it out.", "The hull is built from a list of measured and predicted phases of these elements, in the same method. Most of those were relaxed by a learned potential and then loosely by DFT, which in a few left the potential's cell as it was.", "The formation energy leaves out zero-point energy, which matters with so much hydrogen, and in our tests those of compounds rich in N–H bonds lay 0.06 to 0.19 eV per atom below their measured enthalpies.", "The cohesive energy is relative to free atoms, and not to free molecules.", "An organic compound can lie far above the hull and still keep, since its bonds change only over high barriers.", "The groups are judged by their atoms' distances, and leave out bonds to metals.", "A label such as C1 counts that element's sites, in the structure's order.", "The formation energy is relative to graphite, H₂ molecules, N₂ molecules and solid I₂.", "Our list of phases has no other structure of this formula, so none was compared.", "In a crystal of molecules, the gap in r²SCAN+rVV10 was typically 35 to 45% narrower than by G₀W₀ in our tests."], "structure": {"cell": {"a": 11.159, "c": 4.441}, "sites": [["C", "3a", 0.005, 0.3203, 0], ["C", "3a", 0.0662, 0.2492, 0.1291], ["C", "3a", 0.0747, 0.4259, 0.7917], ["C", "3a", 0.0884, 0.7976, 0.3753], ["C", "3a", 0.1239, 0.7273, 0.17], ["C", "3a", 0.2092, 0.4645, 0.7081], ["H", "3a", 0.0237, 0.4777, 0.6934], ["H", "3a", 0.0582, 0.1143, 0.4482], ["H", "3a", 0.0482, 0.6217, 0.111], ["H", "3a", 0.2199, 0.0763, 0.7862], ["H", "3a", 0.2536, 0.2406, 0.1473], ["H", "3a", 0.2627, 0.5457, 0.543], ["N", "3a", 0.1428, 0.0034, 0.6585], ["I", "3a", 0.4662, 0.1953, 0.4734]], "relaxed_in": "r²SCAN+rVV10", "before_relaxation": {"source": "a measured one from the Crystallography Open Database", "space_group": "P3_2", "cell": {"a": 11.295, "c": 4.533}, "sites": [["C", "3a", 0.0017, 0.3186, 0], ["C", "3a", 0.0639, 0.2499, 0.1247], ["C", "3a", 0.0714, 0.4244, 0.792], ["C", "3a", 0.0914, 0.7998, 0.3741], ["C", "3a", 0.1286, 0.7318, 0.1716], ["C", "3a", 0.2063, 0.4636, 0.7119], ["H", "3a", 0.0252, 0.4715, 0.7017], ["H", "3a", 0.0587, 0.1223, 0.3943], ["H", "3a", 0.0605, 0.6354, 0.1169], ["H", "3a", 0.2107, 0.0723, 0.7576], ["H", "3a", 0.2475, 0.2448, 0.1275], ["H", "3a", 0.2571, 0.5388, 0.566], ["N", "3a", 0.1446, 0.0052, 0.6513], ["I", "3a", 0.4652, 0.1965, 0.4648]]}}, "values": {"formation_energy_eV_per_atom": -0.014, "energy_above_hull_meV_per_atom": 246, "cohesive_energy_eV_per_atom": 4.77, "band_gap_eV": 3.28, "gap_is_direct": false, "least_direct_gap_eV": 3.48, "density_g_per_cm3": 2.28, "volume_Å3_per_atom": 11.4, "magnetic_order": "none", "formation_energy_with_spin_orbit_eV_per_atom": -0.013, "band_gap_with_spin_orbit_eV": 3.27, "least_direct_gap_with_spin_orbit_eV": 3.45, "covalent_groups_of_non_metals_per_formula_unit": {"C6H6IN": 1}, "dimensions_of_bonding": 0, "is_polar": true, "nearest_neighbours_Å": {"H–N": 1.01, "C–H": 1.08, "C–C": 1.38, "C–N": 1.38, "C–I": 2.11}, "neighbours": {"C1": "2 C at 1.39 and 1.40 Å (122° apart) and 1 I at 2.11 Å", "C2": "1 N at 1.38 Å and 2 C at 1.40 Å", "C3, C4, C5 and C6": "1 H at 1.08 to 1.09 Å and 2 C at 1.38 to 1.40 Å (C–C–C 119 to 121°)", "H1, H3, H5 and H6": "1 C at 1.08 to 1.09 Å", "H2": "1 N at 1.02 Å, facing 1 N at 2.11 Å (N–H···N 163°)", "H4": "1 N at 1.01 Å, facing 1 I at 2.76 Å (N–H···I 110°)", "N": "2 H at 1.01 and 1.02 Å (112° apart) and 1 C at 1.38 Å", "I": "1 C at 2.11 Å"}, "lowest_mixture_of_other_formulas": [{"formula": "NH4I", "space_group": "P4/nmm", "share_of_atoms": 0.429, "formation_energy_eV_per_atom": -0.499, "structure_is_from": "the Materials Project"}, {"formula": "C", "share_of_atoms": 0.393}, {"formula": "CH4", "space_group": "I-43m", "share_of_atoms": 0.179, "formation_energy_eV_per_atom": -0.258, "structure_is_from": "the Materials Project"}], "energy_above_that_mixture_meV_per_atom": 246}, "measured": ["Measured at 100 K: a = 11.295 Å and c = 4.533 Å (Parkin et al., Acta Crystallographica E, 2005; COD 2205631). The relaxed volume is 4.4% smaller. In the measured cell, the relaxed fractional coordinates put every atom but H within 0.06 Å of its measured place, and every H within 0.26 Å. A measured place of H is often rough, above all where it was found with X-rays, which hardly see H and put it too near the atom that it is bonded to.", "Measured: volume 11.92 Å³/atom (100 K, diffraction)."], "notes_on_the_results": {"notes": ["The strongest bonds, judged by their lengths, form separate C₆H₆NI groups, and the shortest contact between those is H–N at 2.11 Å. Between atoms other than H it is N–N at 3.10 Å.", "The relaxed crystal is itself among the listed phases, and the Materials Project or the COD lists a sample in its space group.", "No moments survive from a start with parallel spins.", "The band gap is indirect, from L to a point near k = (0.57, −0.25, 0.04). The least direct gap lies at a point near k = (0.5, −0.39, 0.44). Here k is in the reciprocal axes of the conventional cell."]}, "run_times": {"relaxation_and_ground_state": ["The learned potential PET-MAD, first guess at the structure, which DFT may not use (42 atoms): 19 s on 4 vCPUs (AMD EPYC).", "r²SCAN+rVV10 single point (42 atoms, 20 k-points, spin-polarised): 9 s on 16 vCPUs (AMD EPYC).", "r²SCAN+rVV10 single point (42 atoms, 20 k-points): 11 s on 4 vCPUs (AMD EPYC).", "r²SCAN+rVV10 relaxation, 3 runs (42 atoms): from 12 s (20 k-points, 2 steps) to 22 s (20 k-points, 11 steps) on 16 vCPUs (AMD EPYC), summing to 49 s.", "r²SCAN+rVV10 single point with band energies, 2 runs (42 atoms, 20 k-points): 17 s (bands at 38 k-points) and 18 s (bands at 32 k-points) on 16 vCPUs (AMD EPYC).", "r²SCAN+rVV10+SOC single point with band energies (42 atoms, 20 k-points, bands at 10 k-points): 13 s on 16 vCPUs (AMD EPYC).", "Together these used 30 vCPU-minutes."]}}